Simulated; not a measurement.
{"formula": "CrSi4P4", "space_group": "P1", "property": "relaxed structure and formation energy", "method": {"name": "r²SCAN", "program": "dft", "known_error": "On magnetic metals in our tests, it missed measured formation enthalpies by 0.08 eV per atom and volumes by 2% on average. Its competing phases and elements may have used one too. Put on one zero, their energies agreed within 0.13 meV per atom in nine of ten, but about one magnetic run in fifty ended in another state."}, "notes": ["A learned potential took the relaxation's first steps, and DFT finished it. No distortion of lower symmetry was looked for, except any that an order of spins or orbitals brings, so the crystal may be unstable against one.", "The hull is built from a list of measured and predicted phases of these elements, in the same method. Most of those were relaxed by a learned potential and then loosely by DFT, which in a few left the potential's cell as it was.", "In our tests the cohesive energies of 22 transition metals missed by 0.4 eV per atom on average, and a compound carries its elements' errors in proportion.", "The states at the Fermi level are averaged over about 0.1 eV.", "A label such as Si1 counts that element's sites, in the structure's order.", "Our list of phases has no other structure of this formula, so none was compared.", "r²SCAN puts the magnetic metals Cr, Fe and Co too low in energy beside many of their compounds, so one that has been made can seem unstable, most of all where that element is among its competing phases. In our tests, the formation energies of CoSb, Co₂P, Zr₂Co, HfCo₂, FeGe, FeSi and Cr₃Si lay about 0.1 to 0.2 eV per atom above measured ones, but those of Pt's alloys with Cr or Fe (CrPt₃, FePt, FePt₃ and Fe₃Pt) lay about as far below.", "r²SCAN can give a metal moments that are too large, or that the real one lacks, and can choose the wrong order."], "structure": {"cell": {"a": 4.979, "b": 5.683, "c": 6.216, "alpha": 85.81, "beta": 68.34, "gamma": 70.72}, "sites": [["Cr", "1a", 0, 0, 0], ["Si", "1a", 0.2335, 0.3336, 0.4299], ["Si", "1a", 0.3561, 0.5819, 0.8767], ["Si", "1a", 0.6684, 0.7612, 0.2238], ["Si", "1a", 0.8401, 0.9582, 0.6859], ["P", "1a", 0.159, 0.0053, 0.3179], ["P", "1a", 0.3406, 0.2183, 0.7534], ["P", "1a", 0.6152, 0.4017, 0.121], ["P", "1a", 0.7629, 0.6302, 0.5607]], "relaxed_in": "r²SCAN", "before_relaxation": {"source": "a calculated one from the Alexandria database", "space_group": "P1", "cell": {"a": 4.978, "b": 5.679, "c": 6.22, "alpha": 85.88, "beta": 68.29, "gamma": 70.8}, "sites": [["Cr", "1a", 0, 0, 0], ["Si", "1a", 0.2338, 0.3314, 0.4291], ["Si", "1a", 0.3518, 0.5823, 0.8777], ["Si", "1a", 0.6695, 0.7619, 0.2215], ["Si", "1a", 0.8405, 0.9571, 0.688], ["P", "1a", 0.1568, 0.0021, 0.3154], ["P", "1a", 0.3378, 0.2149, 0.7548], ["P", "1a", 0.618, 0.3984, 0.1184], ["P", "1a", 0.7609, 0.6288, 0.5602]]}}, "values": {"formation_energy_eV_per_atom": -0.213, "energy_above_hull_meV_per_atom": 36, "cohesive_energy_eV_per_atom": 4.18, "band_gap_eV": 0.0, "states_at_fermi_level_per_eV_per_atom": 0.21, "unenhanced_sommerfeld_coefficient_mJ_per_K2_per_mol_of_atoms": 0.5, "density_g_per_cm3": 3.11, "volume_Å3_per_atom": 17.12, "magnetic_order": "ferromagnetic", "kind_of_order_is_decided_in_this_method": true, "net_moment_μB_per_formula_unit": 2.0, "dimensions_of_bonding": 3, "is_polar": true, "nearest_neighbours_Å": {"Si–P": 2.22, "Cr–P": 2.39}, "neighbours": {"Cr": "3 P (1 at 2.39, 1 at 2.40 and 1 at 2.44 Å) and 3 Si (2 at 2.42 and 1 at 2.45 Å)", "Si1": "4 P at 2.22 to 2.28 Å [SiP₄ tetrahedron, angles 104 to 120°]", "Si2, Si3 and Si4": "3 P at 2.27 to 2.33 Å and 1 Cr at 2.42 to 2.45 Å [SiP₃, with angles of 92 to 110°]", "P1, P2 and P3": "3 Si at 2.22 to 2.33 Å and 1 Cr at 2.39 to 2.44 Å", "P4": "4 Si at 2.27 to 2.33 Å"}, "shortest_distances_of_other_pairs_Å": {"Si–Si": 3.16}, "lowest_mixture_of_other_formulas": [{"formula": "SiP", "space_group": "Cmc2_1", "share_of_atoms": 0.741, "formation_energy_eV_per_atom": -0.182, "structure_is_from": "the Materials Project"}, {"formula": "CrP", "space_group": "Pnma", "share_of_atoms": 0.148, "formation_energy_eV_per_atom": -0.571, "structure_is_from": "the Materials Project"}, {"formula": "CrSi2", "space_group": "I4/mmm", "share_of_atoms": 0.111, "formation_energy_eV_per_atom": -0.267, "structure_is_from": "the Materials Project"}], "energy_above_that_mixture_meV_per_atom": 36}, "notes_on_the_results": {"notes": ["Through its 3 P, Cr shares corners with 9 Si. Through its 4 P, Si1 shares corners with 3 Cr and 9 Si (Si–P–Si 93 to 123°). Through their 3 P, Si2 to Si4 each share corners with 2 Cr and 7 Si (Si–P–Si 93 to 123°).", "The formation energy is relative to antiferromagnetic bcc Cr, diamond Si and black P (measured enthalpies usually start from red P or else from white P, which lies higher).", "The CrSi₂ in the mixture lies 21 meV per atom below a measured form, which is in space group P6_422 (COD 1532201).", "Its electrons could fill whole bands, but these overlap the next by at least 1.11 eV."]}, "run_times": {"relaxation_and_ground_state": ["The learned potential PET-OMat, first guess at the structure, which DFT may not use (9 atoms): 7 s on 4 vCPUs (Intel Xeon).", "r²SCAN single point (9 atoms, 75 k-points, spin-polarised): 17 s on 4 vCPUs (AMD EPYC).", "r²SCAN single point, 17 runs: from 8 s (9 atoms, 288 k-points, light settings) to 93 s (36 atoms, 160 k-points, spin-polarised) on 16 vCPUs (AMD EPYC), summing to 6.7 min.", "r²SCAN relaxation, 3 runs (spin-polarised): from 31 s (18 atoms, 140 k-points, 5 steps) to 70 s (36 atoms, 70 k-points, 5 steps) on 16 vCPUs (AMD EPYC), summing to 2.2 min.", "r²SCAN single point with band energies, 3 runs (9 atoms, 640 k-points, spin-polarised): from 30 s (bands at 30 k-points) to 52 s (bands at 817 k-points) on 16 vCPUs (AMD EPYC), summing to 1.9 min.", "Together these used 2.9 vCPU-hours."]}}